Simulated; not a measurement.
{"formula": "Rb3Ca(AsO4)2", "space_group": "C2/m", "property": "refractive index and optical absorption", "method": {"name": "r²SCAN by independent particles, moved to HSE06's gap, without excitons, local fields, phonons or spin–orbit coupling", "program": "dft", "known_error": "We have no test on magnets, and in our tests on 54 other crystals with direct gaps over 1.2 eV, it missed the refractive index measured below the gap by 3% on average."}, "notes": ["In a magnet one shift for all transitions is crude, and those within an ion's own shell, which colour many such crystals, are missing. Local fields, which are strong in a molecule or a molecular ion, would lower the index most along its bonds, and can halve the birefringence.", "The onsets share the error of HSE06's gap. We have no test on such magnets, and in our tests on 44 magnetic insulators of 3d metals HSE06 missed the measured gap by 0.7 eV on average.", "Coordinates of k are in the reciprocal axes of the conventional cell.", "The remaining notes are on the crystal's structure and ground state.", "Where the moments lie on non-metals, the gap in r²SCAN can be far narrower than a hybrid functional's.", "r²SCAN can choose the wrong magnetic order, or give one to a crystal that really has none."], "caution": "The crystal's structure or ground state is in some doubt; see the notes after the results.", "structure": {"cell": {"a": 10.397, "b": 5.985, "c": 7.746, "beta": 97.89}, "sites": [["Rb", "2a", 0, 0, 0], ["Rb", "4i", 0.3245, 0, 0.31], ["Ca", "2c", 0, 0, 0.5], ["As", "4i", 0.353, 0, 0.7517], ["O", "4i", 0.1895, 0, 0.7091], ["O", "4i", 0.388, 0, 0.9756], ["O", "8j", 0.0851, 0.269, 0.3302]], "relaxed_in": "r²SCAN", "starting_structure": "a calculated one, made by putting other elements into a structure from the Materials Project or the Crystallography Open Database and relaxing it with the learned potential PET-OMat"}, "values": {"refractive_index_at_long_wavelengths": 1.75, "electronic_permittivity": 3.08, "refractive_index_at_589_nm": 1.91, "refractive_index_at_589_nm_by_polarisation": {"along b": 1.66, "at 21° from c": 1.68, "at 29° from a": 2.31}, "birefringence_at_long_wavelengths": 0.314, "birefringence_at_589_nm": 0.653, "abbe_number": null, "onset_of_direct_absorption_at_1_per_μm_eV": 2.57, "onset_above_band_gap_eV": 0.11, "onset_of_direct_absorption_at_10_per_μm_eV": 2.61, "direct_absorption_at_589_nm_per_μm": 0, "efficiency_of_an_ideal_solar_cell_0.5_μm_thick_by_direct_absorption_percent": 10.6}, "ground_state": {"method": "r²SCAN", "program": "dft", "energy_above_hull_meV_per_atom": 38, "magnetic_order": "ferromagnetic", "kind_of_order_is_decided_in_this_method": false}, "notes_on_the_results": {"notes": ["Every transition is moved up by 1.09 eV, which makes the least direct gap 2.54 eV, as in HSE06. The band gap in HSE06 is 2.46 eV, and without phonons nothing is absorbed between the two.", "The transition across r²SCAN's least direct gap, at a point near k = (0.74, 0.01, −0.17), is forbidden or nearly so: its Kane energy 2|p|²/m is under 0.01 eV. No transition at that point up to 3.0 eV higher has a mean Kane energy of 1 eV. But absorption is strong just above that gap, so the transition across the least direct gap doesn't describe the edge.", "Some polarisation reaches 1 per μm at 2.56 eV, and each has done so by 3.41 eV. But they don't all reach it at once until 6.52 eV.", "Up to 10 eV, the mean ε₂, smoothed by 0.1 eV, has peaks of 3.6 at 2.7 eV, 1.0 at 3.8 eV and 2.6 at 8.7 eV.", "The mean index rises by 0.6098 from 656 to 486 nm, for an Abbe number of 1.5, which doesn't count, since the crystal absorbs at or near those wavelengths.", "Sunlight (AM1.5G) offers 6.7 mA/cm² above the band gap of 2.46 eV, of which a film 500 nm thick on a mirror, with no reflection at its front, absorbs 5.3 by direct transitions. With only the radiative loss of a perfect absorber with that gap, a film's efficiency would be 10.6%.", "The remaining notes are on the crystal's structure and ground state.", "The magnetic order is undecided, since the lowest states are too close to rank with confidence.", "The gap depends on the order: in r²SCAN and on the same k-points, another state, with opposed spins and no net moment, has a gap that is 0.06 eV wider."]}, "run_times": {"this_property": ["HSE06 single point with band energies (14 atoms, 36 k-points, bands at 5 k-points, spin-polarised): 47 s on 16 vCPUs (Intel Xeon).", "r²SCAN single point with independent-particle optics (14 atoms, 196 k-points, 112 bands, k·p interpolation between the k-points, spin-polarised): 43 s on 16 vCPUs (AMD EPYC).", "r²SCAN single point with independent-particle optics (14 atoms, 196 k-points, 1 k-point for the optics, 25 empty bands, spin-polarised): 36 s on 16 vCPUs (AMD EPYC).", "Together these used 34 vCPU-minutes."]}}